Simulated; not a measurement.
{"formula": "La2Co3NiAs4", "space_group": "P-4m2", "property": "plasma frequency and Fermi velocity", "method": {"name": "r²SCAN", "program": "The DFT code and BoltzTraP2 26.3.1", "known_error": "In our tests on 28 metals, its plasma frequencies missed the measured ones by 13% in the median and were mostly too high, most of all in the magnets Fe and FeSn, at 1.7 and 2.6 times the measured."}, "notes": ["BoltzTraP2 interpolated the bands from 432 irreducible k-points. The sums over the Fermi surface are at 300 K, without spin–orbit coupling. The plasma frequency is Drude's, unscreened. All electrons are taken to have one mean free path λ, which isn't calculated. Correlations that make electrons heavier are left out.", "These are the figures of the magnetic order that is given, and can change much with that order.", "The remaining notes are on the crystal's structure and ground state.", "r²SCAN puts the magnetic metals Cr, Fe and Co too low in energy beside many of their compounds, so one that has been made can seem unstable, most of all where that element is among its competing phases.", "r²SCAN can give a metal moments that are too large, or that the real one lacks, and can choose the wrong order."], "caution": "The crystal's structure or ground state is in some doubt; see the notes after the results.", "values": {"plasma_frequency_eV": 3.41, "rms_fermi_velocity_1e5_m_per_s": 4.14, "resistivity_times_mean_free_path_1e-16_ohm_m2": 18.5, "lowest_plasma_frequency_eV": 1.42, "highest_plasma_frequency_eV": 4.05, "resistivity_times_mean_free_path_along_best_axis_1e-16_ohm_m2": 13.1, "resistivity_times_mean_free_path_along_worst_axis_1e-16_ohm_m2": 104}, "structure": {"cell": {"a": 4.21, "c": 9.484}, "sites": [["La", "2g", 0, 0.5, 0.2514], ["Co", "1a", 0, 0, 0], ["Co", "2g", 0, 0.5, 0.61], ["Ni", "1b", 0.5, 0.5, 0], ["As", "1c", 0.5, 0.5, 0.5], ["As", "1d", 0, 0, 0.5], ["As", "2g", 0, 0.5, 0.8648]], "relaxed_in": "r²SCAN", "starting_structure": "a calculated one from the Alexandria database"}, "ground_state": {"method": "r²SCAN", "program": "dft", "energy_above_hull_meV_per_atom": 51, "magnetic_order": "antiferromagnetic", "kind_of_order_is_decided_in_this_method": false}, "notes_on_the_results": {"notes": ["The plasma frequency is 4.05 eV in the ab plane and 1.42 along c, with a root mean square of 3.41. On their own k-mesh, these sums have 0.43 states per eV and atom at the Fermi level.", "The resistivity times λ is 13.1 × 10⁻¹⁶ Ω m² in the ab plane and 104 along c, with a harmonic mean of 18.5.", "The remaining notes are on the crystal's structure and ground state.", "The magnetic order is undecided, since the lowest states are too close to rank with confidence."]}, "run_times": {"this_property": ["r²SCAN single point with band energies, 8 runs (20 atoms, 288 k-points, spin-polarised): from 52 s (bands at 40 k-points) to 4.3 min (bands at 320 k-points) on 16 vCPUs (AMD EPYC), summing to 21 min.", "BoltzTraP2, band interpolation and Boltzmann transport, 4 runs (20 atoms, 22 bands): from 3 s (40 irreducible k-points) to 9 s (432 irreducible k-points) on 4 vCPUs (AMD EPYC), summing to 21 s.", "Together these used 5.7 vCPU-hours."]}}